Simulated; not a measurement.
{"formula": "Ni7As", "space_group": "Fm-3m", "property": "electric field gradients and quadrupole couplings", "method": {"name": "r²SCAN", "program": "our DFT code", "known_error": "In our tests on 74 crystals, none a known magnet or with a U, 83 quadrupole couplings lay typically 10% from the measured ones, but small ones can be far off, and in four salts with nearly degenerate d orbitals Fe's Mössbauer splittings were mostly 1.6 to 3 times too large."}, "notes": ["The gradients are for atoms at rest. Vzz is the tensor's principal value of largest size. A coupling is the size of eQVzz/h, for the isotope's tabulated quadrupole moment Q (Stone, IAEA, INDC(NDS)-0833, 2021). A site's number counts its element's sites in the structure's order.", "The gradients are those of the magnetic state, whose order, uneven filling of the orbitals or slight distortion can give a site a gradient or an asymmetry that the structure's symmetry forbids. Where it makes a site's atoms differ, the largest is given. An NQR line leaves out the hyperfine field of that order, which would split it.", "The remaining notes are on the crystal's structure and ground state.", "r²SCAN can give a metal moments that are too large, or that the real one lacks, and can choose the wrong order."], "caution": "Some of these results are doubtful; see the notes after them.", "values": {"sites": {"Ni1": {"Vzz_1e21_V_per_m2": 0.0}, "Ni2": {"Vzz_1e21_V_per_m2": 4.8, "asymmetry": 0.4, "Vzz_axis": "along ⟨110⟩ (towards a neighbouring As)", "isotope": "61Ni", "quadrupole_coupling_size_MHz": 18.8, "highest_NQR_line_MHz": 9.65}, "As": {"Vzz_1e21_V_per_m2": 0.0}}}, "structure": {"cell": {"a": 7.033}, "sites": [["Ni", "4a", 0, 0, 0], ["Ni", "24d", 0, 0.25, 0.25], ["As", "4b", 0.5, 0.5, 0.5]], "relaxed_in": "r²SCAN", "starting_structure": "a calculated one from the Alexandria database"}, "ground_state": {"method": "r²SCAN", "program": "our DFT code", "energy_above_hull_meV_per_atom": 42, "magnetic_order": "ferromagnetic"}, "notes_on_the_results": {"notes": ["By Löwdin's projections, Ni2's d orbitals hold 8.85 electrons, and dxy + dx²−y² − (dxz + dyz)/2 − dz² is +0.07, with z along the axis of Vzz. These counts move charge from anions to cations, so they compare only between sites with like neighbours, and to about 0.03 electron. A positive imbalance makes Vzz more positive, but uneven p orbitals, which aren't counted, often outweigh it.", "The gradient at Ni2 is less sure than the known error says. In our repeats of gradients over 0.3 × 10²¹ V/m² that passed our other checks, our DFT code's and VASP's sizes differed by over a quarter at 17 of 48 sites of Ni and 12 of 44 of Ir, against 4% of all others."]}, "run_times": {"this_property": ["Our DFT code, r²SCAN single point with electric field gradients (8 atoms, 17×17×17 k-mesh, spin-polarised): 38 s on 16 vCPUs (AMD EPYC).", "Our DFT code, r²SCAN single point with electric field gradients (8 atoms, 13×13×13 k-mesh, spin-polarised): 64 s on 4 vCPUs (AMD EPYC).", "Our DFT code, r²SCAN single point (8 atoms, 1,024 k-points, spin-polarised): 42 s on 4 vCPUs (AMD EPYC).", "Together these used 17 vCPU-minutes."]}}